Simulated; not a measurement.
{"reaction": "ZnEt2 + NH3 → ZnEt(NH2) + C2H6", "what": "Exchange of Et in diethylzinc (DEZ) with NH3, in the gas", "ligands": {"Et": "ethyl", "NH2": "amido"}, "about": "Each species is calculated as one uncharged molecule in vacuum, in its lowest form found, whatever its form in a real solid, liquid or vapour. Molecules are chosen to fill series, and some have never been made.", "series": ["Exchange of Et in MEt2 with NH3, in the gas", "Exchange of X in ZnX2 with NH3, in the gas", "Exchange of Et in ZnEt2 with a co-reactant, in the gas"], "method": {"program": "The DFT code, in Gaussian basis sets, with all electrons and scalar relativity (X2C).", "structures": "Shapes, conformers and spins were searched with the learned potential OrbMol-v2. The lowest few of each spin were then relaxed in PBE0-D3(BJ), which also gave the harmonic vibrations. That used x2c-TZVPPall on C and H, and the energies' basis on other atoms.", "energies": "Single points on those structures, each with a search for lower electronic states, in x2c-TZVPPall (quadruple zeta from K on) with added diffuse functions, and with no counterpoise correction. Open shells are unrestricted, and so is a singlet where that lowers it. Each species has the spin that is lowest in ωB97M-V, which is the main method. ωB97M(2) is a double hybrid.", "CCSD(T)": "On restricted Hartree–Fock orbitals, in x2c-TZVPPall, plus MP2's change on going to x2c-QZVPPall with added diffuse functions. Hf to Hg instead have cc-pwCVTZ-PP and cc-pwCVQZ-PP, with core potentials. The valence is correlated, with any shells just under it, and the rest is frozen. It isn't extrapolated to a complete basis.", "thermal_terms": "An ideal gas at 1 bar, of rigid rotors with PBE0-D3(BJ)'s unscaled harmonic vibrations. The entropy of modes under about 100 cm⁻¹ is damped by Grimme's formula. Only one conformer counts, so entropies and free energies of floppy molecules are rough. All the methods share these terms, and the spin–orbit shift.", "charges_and_bond_orders": "Intrinsic charges and spin populations come from the DFT code's own form of intrinsic atomic orbitals, and bond orders are Wiberg–Mayer indices in similar orbitals.", "spin_orbit_coupling": "Only degenerate radicals' first-order lowering is counted, from their PBE0 orbitals, or for a free atom from the DFT code's built-in PBE atom."}, "check_against_measurements": "This reaction counts as unchecked, as the check had too few cases like it. On 30 measured exchange enthalpies (nearly all the mean, per ligand, of replacing all of a centre's halides, methyls or hydrides with HF or water), ωB97M-V is off by a mean of 5 kJ/mol (11%), and passes the marks that were set beforehand.", "check_of_the_search": "Of 139 random reactions that were searched again, with 2.5 times the effort and other random starts, 0 of 263 species and 2 of 32 saddles came out over 4 kJ/mol lower. The largest fall in a barrier was 41 kJ/mol (13%). The reaction enthalpies moved by a mean of 0.1 kJ/mol (0.04%). That leaves out 1 whose repeat hadn't ended.", "products_less_reactants": {"enthalpy_at_298_K_kJ_per_mol": {"ωB97M-V": -48.4, "PBE0-D3(BJ)": -46.2, "r²SCAN-D4": -50.5, "ωB97M(2)": -49.7, "CCSD(T)": -47.3}, "agreement": "The 5 values agree on its sign. They span 4 kJ/mol, or 9% of ωB97M-V's.", "its_parts_kJ_per_mol": {"ωB97M-V electronic energy": -48.4, "spin–orbit shift": 0.0, "PBE0-D3(BJ) zero-point energy": 1.6, "heating to 298 K": -1.6}, "PBE0-D3(BJ)_entropy_at_298_K_J_per_mol_K": 7, "ωB97M-V_Gibbs_energy_at_1_bar_kJ_per_mol": {"298 K": -51, "500 K": -53, "700 K": -55}, "D3(BJ)_dispersion's_part_of_PBE0's_value_kJ_per_mol": 2.3}, "barrier": {"path": "One step, in the reactant's spin, in which one molecule of the co-reactant binds to the centre, and passes a hydrogen to the leaving ligand's donor atom. No other mechanism was searched, and one may be faster. Any complex of the two reactants isn't calculated here. Where a Lewis acid meets a base such as NH3 or H2O, the barrier from their complex can be higher by 100 kJ/mol or more.", "search": "It's the lowest found in 24 tries with the learned potential OrbMol-v2, refined in PBE0-D3(BJ). Only the potential's own saddle, which lies close by, was followed downhill to both sides.", "check_against_measurements": "This kind of step is unchecked, as the check had no such case. A check on 9 measured activation energies (of β-hydride elimination from alkyls of B, Al and Ga, and of the decay of SiH4, Si2H6 and GeH4) missed its marks, as only 5 gave a saddle in PBE0. With ωB97M-V added for such saddles, 9 of the same cases give one, and ωB97M-V is off by a mean of 10 kJ/mol (6.3%), and most on Si2H6, whose saddle lies under its products. Its changes between like molecules are 83% off, and too few are clear for a verdict.", "from_the_separate_reactants_to_the_saddle_without_tunnelling": {"enthalpy_at_298_K_kJ_per_mol": {"ωB97M-V": 107.4, "PBE0-D3(BJ)": 95.2, "r²SCAN-D4": 91.0, "ωB97M(2)": 110.2, "CCSD(T)": 104.4}, "agreement": "The 5 values agree on its sign. They span 19 kJ/mol, or 18% of ωB97M-V's.", "its_parts_kJ_per_mol": {"ωB97M-V electronic energy": 118.4, "spin–orbit shift": 0.0, "PBE0-D3(BJ) zero-point energy": -7.7, "heating to 298 K": -3.3}, "PBE0-D3(BJ)_entropy_at_298_K_J_per_mol_K": -143, "ωB97M-V_Gibbs_energy_at_1_bar_kJ_per_mol": {"298 K": 150, "500 K": 180, "700 K": 209}, "D3(BJ)_dispersion's_part_of_PBE0's_value_kJ_per_mol": -9.9}, "saddle_in_PBE0-D3(BJ)": {"imaginary_wavenumber_cm⁻¹": 1520, "breaking": [{"bond": "N–H", "length_Å": 1.294, "order": 0.46}, {"bond": "Zn–C", "length_Å": 2.266, "order": 0.13}], "forming": [{"bond": "C–H", "length_Å": 1.464, "order": 0.43}, {"bond": "Zn–N", "length_Å": 2.003, "order": 0.28}], "moving_hydrogen's_intrinsic_charge_e": 0.23, "centre's_intrinsic_charge_e": 1.28, "atoms_Å": "Zn 0.000 0.000 0.000; C 1.417 -1.044 -2.334; C 0.476 0.070 -1.884; H 1.653 -0.977 -3.401; H 2.366 -1.016 -1.794; H 0.987 -2.034 -2.162; H -0.451 0.043 -2.466; H 0.919 1.050 -2.089; C -0.358 -2.841 1.179; C 0.531 -1.636 1.475; H -0.604 -2.916 0.115; H 0.098 -3.795 1.462; H -1.309 -2.772 1.715; H 0.846 -1.643 2.526; H 1.477 -1.717 0.921; N -0.958 0.640 1.639; H -0.288 -0.458 1.770; H -0.625 1.447 2.150; H -1.969 0.627 1.689"}}, "rates": {"method": "Transition-state theory for this one path, with no tunnelling or recrossing, for a free precursor molecule in 100 Pa of the co-reactant. It's capped where the step or its reverse would outrun the collisions of hard spheres 5 Å across. Where the two bind by over about 90 kJ/mol, most of the precursor can be held as their complex, and reacts more slowly than this. It's the forward rate alone, in the high-pressure limit, so a small molecule at a reactor's pressure can be far slower, and a surface far faster. The rates aren't checked against measurements, and an error of 10 kJ/mol changes one 8-fold at 300 °C. The methods share their entropies, whose error can be tenfold too, and isn't in the spread.", "200 °C": {"log10_of_the_rate_per_s": {"ωB97M-V": -9.4, "PBE0-D3(BJ)": -8.1, "r²SCAN-D4": -7.6, "ωB97M(2)": -9.7, "CCSD(T)": -9.1}, "spread_across_methods_in_powers_of_ten": 2.1, "in_ωB97M-V": {"set_by": "the saddle", "ΔH_kJ_per_mol": 109, "log10_of_the_prefactor_of_exp(−ΔH/RT)_per_s": 2.6}}, "300 °C": {"log10_of_the_rate_per_s": {"ωB97M-V": -7.3, "PBE0-D3(BJ)": -6.2, "r²SCAN-D4": -5.8, "ωB97M(2)": -7.5, "CCSD(T)": -7.0}, "spread_across_methods_in_powers_of_ten": 1.7, "in_ωB97M-V": {"set_by": "the saddle", "ΔH_kJ_per_mol": 110, "log10_of_the_prefactor_of_exp(−ΔH/RT)_per_s": 2.7}}, "400 °C": {"log10_of_the_rate_per_s": {"ωB97M-V": -5.8, "PBE0-D3(BJ)": -4.8, "r²SCAN-D4": -4.5, "ωB97M(2)": -6.0, "CCSD(T)": -5.5}, "spread_across_methods_in_powers_of_ten": 1.5, "in_ωB97M-V": {"set_by": "the saddle", "ΔH_kJ_per_mol": 111, "log10_of_the_prefactor_of_exp(−ΔH/RT)_per_s": 2.8}}}, "species": [{"species": "ZnEt2", "name": "diethylzinc (DEZ)", "formula": "C4H10Zn", "spin": "singlet", "starts_relaxed": {"by the learned potential": 32, "by DFT, until clearly higher": 2}, "in_PBE0-D3(BJ)": {"bonds_to_the_centre": [{"ligand": "Et", "count": 2, "distances_Å": {"Zn–C": 1.941}, "bond_order": 0.54, "relaxed_force_constant_N_per_m": 216, "ligand's_intrinsic_charge_e": -0.57}], "angles_degrees": {"C–Zn–C": [179]}, "centre's_charge_e": {"intrinsic": 1.14, "Bader": 0.8}, "dipole_moment_D": 0.19, "highest_filled_level_eV": -6.54, "orbital_gap_eV": 6.18, "zero_point_energy_kJ_per_mol": 337.9, "entropy_at_298_K_J_per_mol_K": 377, "strongest_harmonic_infrared_bands_[cm⁻¹,km/mol]": [[576, 42], [637, 30], [3025, 164], [3084, 71], [3103, 85]], "atoms_Å": "Zn 0.000 0.000 0.000; C -0.057 -0.096 -2.931; C 0.087 0.854 -1.741; H -0.003 0.433 -3.888; H 0.727 -0.857 -2.943; H -1.013 -0.626 -2.916; H -0.689 1.626 -1.784; H 1.038 1.394 -1.808; C -1.222 -1.904 1.866; C -0.102 -0.873 1.731; H -1.123 -2.713 1.138; H -1.236 -2.369 2.857; H -2.208 -1.458 1.711; H -0.213 -0.099 2.498; H 0.866 -1.345 1.932"}}, {"species": "NH3", "name": "ammonia", "formula": "H3N", "smiles": "N", "spin": "singlet"}, {"species": "ZnEt(NH2)", "name": "amido(ethyl)zinc", "formula": "C2H7NZn", "spin": "singlet", "starts_relaxed": {"by the learned potential": 32, "by DFT, until clearly higher": 1}, "in_PBE0-D3(BJ)": {"bonds_to_the_centre": [{"ligand": "Et", "count": 1, "distances_Å": {"Zn–C": 1.924}, "bond_order": 0.62, "relaxed_force_constant_N_per_m": 229, "ligand's_intrinsic_charge_e": -0.53}, {"ligand": "NH2", "count": 1, "distances_Å": {"Zn–N": 1.812}, "bond_order": 0.51, "relaxed_force_constant_N_per_m": 290, "ligand's_intrinsic_charge_e": -0.7}], "angles_degrees": {"C–Zn–N": [176]}, "centre's_charge_e": {"intrinsic": 1.23, "Bader": 0.92}, "dipole_moment_D": 0.87, "highest_filled_level_eV": -6.64, "orbital_gap_eV": 6.17, "zero_point_energy_kJ_per_mol": 234.0, "entropy_at_298_K_J_per_mol_K": 349, "strongest_harmonic_infrared_bands_[cm⁻¹,km/mol]": [[362, 131], [686, 75], [3030, 54], [3091, 32], [3110, 39]], "atoms_Å": "Zn 0.000 0.000 0.000; C -0.246 0.370 -2.885; C 0.324 0.998 -1.613; H -1.330 0.250 -2.831; H -0.035 0.983 -3.767; H 0.176 -0.619 -3.077; H -0.093 2.000 -1.473; H 1.404 1.138 -1.717; N -0.431 -0.904 1.510; H -0.044 -0.599 2.391; H -0.417 -1.913 1.496"}}, {"species": "C2H6", "name": "ethane", "formula": "C2H6", "smiles": "CC", "spin": "singlet"}], "run_times": ["search over shapes, conformers and spins, with the learned potential OrbMol-v2, 4 runs (4 to 15 atoms): 11 to 54 s each on 4 vCPUs (AMD EPYC, Intel Xeon).", "PBE0-D3(BJ) relaxations and vibrations, in the DFT code, 4 runs (4 to 15 atoms): 7 to 100 s each on 4 vCPUs (AMD EPYC).", "single points in four functionals, with PBE0's charges and bond orders, in the DFT code, 4 runs (4 to 15 atoms): 15 to 84 s each on 4 vCPUs (AMD EPYC).", "CCSD(T) in a triple-zeta basis, and MP2 in a quadruple-zeta one, in the DFT code, 3 runs (11 to 19 atoms): 22 to 236 s each on 16 vCPUs (AMD EPYC).", "CCSD(T) in a triple-zeta basis, and MP2 in a quadruple-zeta one, in the DFT code, 2 runs (4 to 8 atoms): 3 to 8 s each on 4 vCPUs (AMD EPYC).", "search for the saddle point, with the learned potential OrbMol-v2 (19 atoms): 336 s on 4 vCPUs (AMD EPYC).", "PBE0-D3(BJ) saddle search and vibrations, in the DFT code (19 atoms): 54 s on 8 vCPUs (AMD EPYC).", "single points in four functionals, with PBE0's charges and bond orders, in the DFT code (19 atoms): 56 s on 8 vCPUs (AMD EPYC)."]}